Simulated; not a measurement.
{"formula": "Cu2Ga2Te3Se", "space_group": "C2", "property": "surface energy and band edges", "of": {"face": "(0 0 1)", "terminations": ["half a plane of Cu, with Te at 0.76 Å beneath it as cut", "half a plane of Cu, with Te at 0.49 Å beneath it as cut"]}, "method": {"name": "r²SCAN+rVV10 on a slab", "program": "dft"}, "notes": ["The cut leaves half of one plane on each side, and a face that ends in a whole plane can have very different values.", "The cut breaks 6.5 Cu–Te (2.55 to 2.57 Å), 2.6 Ga–Te (2.64 Å) and 1.3 Cu–Se (2.41 Å) bonds per nm², for the two new faces together.", "The slab's two sides differ, so its energy and stress are their means, and any pair of numbers is in the order of the terminations.", "The slab is bare and stoichiometric. A learned potential (PET-OMat) chose its cut.", "The values leave out spin–orbit coupling.", "The remaining notes are on the crystal's structure and ground state.", "r²SCAN+rVV10 puts Cu's and Ag's filled d levels too high, so such a compound's gap is typically 0.6 to 1.1 eV too narrow, and can close.", "With spin–orbit coupling a gap in r²SCAN+rVV10 is usually too narrow, so it needn't be nearer the real one than the gap without."], "caution": "Some of these results are doubtful; see the notes after them.", "values": {"mean_surface_energy_J_per_m2": null, "ionisation_energy_eV": null, "electron_affinity_eV": null}, "structure": {"cell": {"a": 13.085, "b": 5.904, "c": 5.892, "beta": 116.36}, "sites": [["Cu", "4c", 0.1189, 0, 0.8558], ["Ga", "4c", 0.1216, 0.4752, 0.3824], ["Te", "2a", 0, 0.7449, 0], ["Te", "4c", 0.2497, 0.736, 0.7633], ["Se", "2b", 0, 0.2322, 0.5]], "relaxed_in": "r²SCAN+rVV10", "starting_structure": "a calculated one from the Open Quantum Materials Database", "slab": {"atoms": 64, "thickness_A": 21.1, "surface_cell": {"a": 7.18, "b": 11.01, "gamma": 77.8}}}, "ground_state": {"method": "r²SCAN+rVV10", "program": "dft", "energy_above_hull_meV_per_atom": 12, "magnetic_order": "none"}, "notes_on_the_results": {"notes": ["As cut, the slab has an electric field inside, from a polar cut or from charge that passes between its sides, and it wasn't relaxed. Another termination of this face needn't have one. Such a field tilts a slab's levels, and makes its energy depend on its thickness. So its figures are unreliable, and none is given as a value."], "on_the_method": {"known_error": "None applies, since it gives no value."}}, "run_times": {"this_property": ["The learned potential PET-OMat, first guess at the structure, which DFT may not use (8 atoms): 8 s on 4 vCPUs (Intel Xeon).", "The learned potential PET-OMat, screening and relaxations of candidate slabs, 3 runs (at most 128 atoms): from 48 s (1 face) to 3.6 min (15 faces) on 16 vCPUs, summing to 5.3 min.", "r²SCAN+rVV10 single point, 13 runs: from 23 s (8 atoms, 144 k-points) to 11 min (32 atoms, 20 k-points, cell with vacuum) on 4 vCPUs, summing to 39 min.", "r²SCAN+rVV10 single point, 14 runs: from 19 s (24 atoms, 9 k-points, cell with vacuum) to 4.5 min (64 atoms, 40 k-points, cell with vacuum) on 16 vCPUs (AMD EPYC), summing to 14 min.", "r²SCAN+rVV10 relaxation in a fixed cell, 3 runs (24 atoms, 16 k-points, cell with vacuum, 5 steps): 86 s to 4.7 min each on 4 vCPUs, summing to 9.6 min.", "r²SCAN+rVV10 relaxation in a fixed cell, 6 runs (16 k-points, cell with vacuum): from 34 s (24 atoms, 5 steps) to 71 s (40 atoms, 6 steps) on 16 vCPUs (AMD EPYC), summing to 5.5 min.", "r²SCAN+rVV10 relaxation in a fixed cell (40 atoms, 16 k-points, cell with vacuum, 6 steps): 7 s on one H100 GPU.", "r²SCAN+rVV10 single point with band energies, 5 runs (cell with vacuum): from 85 s (32 atoms, 20 k-points, bands at 29 k-points) to 1.8 min (40 atoms, 16 k-points, bands at 20 k-points) on 16 vCPUs (AMD EPYC), summing to 8.1 min.", "r²SCAN+rVV10 single point with band energies, 2 runs (8 atoms, bands at 1 k-point): 15 s (75 k-points) and 17 s (5×5×5 k-mesh) on 4 vCPUs.", "HSE06 single point with band energies (8 atoms, 75 k-points, bands at 1 k-point): 27 s on 16 vCPUs (AMD EPYC).", "HSE06 single point, 5 runs (24 atoms, 9 k-points, cell with vacuum): 7.7 to 15 min each on 16 vCPUs (AMD EPYC), summing to 55 min.", "Together these used 27 vCPU-hours and 7 s of an H100.", "These runs were for 6 cuts of its faces together."]}}